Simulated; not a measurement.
{"formula": "Zr2NiSiP", "space_group": "P6_3/mmc", "property": "Bader charges", "method": {"name": "r²SCAN, with Bader's analysis of the density", "program": "our DFT code", "known_error": "In our tests on over 100 crystals, our DFT code's and VASP's mean charges of an element differed by 0.01 e in the median, and by about 0.3 e at most, in perchlorates, where our DFT code's match a calculation with all the electrons."}, "notes": ["A Bader charge is not an oxidation state: in a salt it's usually smaller, and in an alloy it also counts how the atoms share the space.", "Our own script averages the atoms' charges, and gives any maximum of the density on a bond between two like atoms of a non-metal or metalloid to those atoms.", "Electrons between the atoms, as in an electride, count as an atom's unless the density has a maximum there."], "values": {"mean_charges_e": {"Zr": 1.7, "Ni": -1.07, "Si": -0.6, "P": -1.74}, "mean_basin_volumes_Å3": {"Zr": 13.7, "Ni": 14.9, "Si": 17.3, "P": 23.5}}, "structure": {"cell": {"a": 3.853, "c": 12.909}, "sites": [["Zr", "4f", "1/3", "2/3", 0.6116], ["Ni", "2b", 0, 0, 0.25], ["Si", "2c", "1/3", "2/3", 0.25], ["P", "2a", 0, 0, 0]], "relaxed_in": "r²SCAN", "starting_structure": "a calculated one, made by putting other elements into a structure from the Materials Project or the Crystallography Open Database and relaxing it with the learned potential PET-OMat"}, "ground_state": {"method": "r²SCAN", "program": "our DFT code", "energy_above_hull_meV_per_atom": 18, "magnetic_order": "none"}, "run_times": {"this_property": ["Our DFT code, r²SCAN single point with Bader charges (10 atoms, 676 k-points): 21 s on 4 vCPUs (AMD EPYC)."]}}